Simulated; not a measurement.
{"series": "Guests making the same hops into vacancies of amorphous Ru₅₀Zr₅₀, in which only the guest changes", "guest": "Mo", "host": "amorphous Ru₅₀Zr₅₀", "what": "One Mo atom on a site of Ru or Zr, hopping into a vacancy of that site's element beside it. A real glass needn't diffuse by vacancies, which can close up, above all when it's warm.", "method": "Plane-wave PAW DFT in our DFT code, in neutral cells at the host's own lattice, with a Gaussian smearing of 0.1 eV and no vibrational terms. r²SCAN relaxed the atoms to about 0.025 eV/Å, and ran climbing-image elastic bands to 0.06, at the one k-point (¼, ¼, ¼) and without the program's default test that a top has only one unstable direction. Its energies are single points with a search for lower electronic states, on a shifted 2×2×2 mesh, with a smooth cutoff centred on 510 eV, and are extrapolated to no smearing. PBEsol and RPBE have the same structures, scaled to the host's volume in that functional, with no relaxation or search of their own, so a very low barrier can come out negative. They start from r²SCAN's state, or for a foreign guest from V to Ni afresh, with a moment on it.", "search": "The learned potential PET-MAD-S 1.6 tried 24 random vacancies, each with up to three of its nearest like atoms. 14 stayed open at both ends of a hop with a barrier, and each took its easiest such hop. r²SCAN ran 12 of them for the host's own atom, and these are among those that it confirmed. So they aren't a fair sample of all its sites, and probably favour that atom over a guest. A guest starts from that atom's band. The potential also relaxed three bowed paths for it, and r²SCAN ran the lowest that went another way, if that was about as low. Other neighbours' hops, and the vacancy's way back round the guest, weren't tried.", "definitions": "The substitution energy is that of exchanging a host atom for the guest, with both elements as reservoirs. It and the binding count from any lower state to which the host relaxed once its atom was put back (host_settled_by_eV). A vacancy's formation energy is against its own element too. The binding is positive where the guest makes the vacancy cheaper to form. The barrier is the path's top over its start. The activation over the host's own atom is the guest's barrier, less that atom's on the same hop and less the binding. An element's reference is its crystal, relaxed in each functional: body-centred cubic Mo; hexagonal close-packed Ru; hexagonal close-packed Zr. A rate is (kT/h) exp(−barrier/kT), with that prefactor assumed, for a guest that is already at the start. It ignores the hop back, and so is no rate of diffusion. Neighbours lie within 0.45 Å of the sum of the two covalent radii. Charges and volumes are Bader's, and are null where the program warned of unstable basins at or beside the guest, and for Be, whose charges proved erratic. Moments are Hirshfeld's, and in a host that is otherwise no magnet a small one on the cell alone may be an artefact. atoms_near lists those within 3.6 Å of the guest, by their x, y and z from it in Å. band is at the one k-point, and gives each image's distance of the guest from its start in Å, and its energy in eV. Of the other bands, an unfinished one was usually stopped as too high, so its top is no saddle, and one to no well ends under 0.05 eV below its top. band's_warnings are the program's own codes. estimated_change_at_a_relaxed_volume_eV comes from the pressures and the bulk modulus, and isn't included in any value.", "lab_check": "This missed its check. In 14 cases in glasses of metals alone, changes between guests in the main method's mean activation over the host's own atom were set against those in measured activation energies of diffusion (Hahn et al., 1987; Dörner and Mehrer, 1991; Sharma et al., 1994; Faupel et al., 2003). They were off by a mean of 0.28 eV, or 99% of their measured size, and 3 of the 6 over 0.3 eV had the right sign. No barrier, binding, substitution energy or vacancy's energy was checked by itself.", "known_errors": "Sites differ, and one guest's barriers in one host scatter by a median 60% of their mean. A missed path leaves a barrier too high. Twice as many bowed paths from another seed moved 48 barriers by a mean of 0.000 eV (0.0% of their mean size). Going from the one k-point to the mesh moved 1309 barriers of voids and vacancies by a mean of 0.05 eV (5% of their mean size), and a 3×3×3 mesh then moved 16 voids' barriers by a mean of 0.02 eV (1% of their mean size). VASP's r²SCAN, on the same structures, differed from 23 barriers by a mean of 0.005 eV (0.5% of their mean size). The test of a top's order left 13 voids' barriers unchanged, 12 of them in metallic glasses. Three more, in trial cells of nitrides, gave no comparison, as the repeat found a lower start. No larger cell was tried.", "the_host": {"cells": "3 periodic cells with no surface, chosen from four or five for a low energy and no strong Bragg peak, though so small a cell can be partly ordered or demixed. Learned potentials quenched them from the melt (NEP89, under 1 GPa, at about 7 and 30 K/ps; PET-MAD-S 1.6 at about 50 K/ps). The learned PET-MAD-S 1.6 annealed each briefly and kept whichever of 570 or more local disturbances, swaps of unlike atoms among them, lowered it, and r²SCAN relaxed it to about zero stress. Such a glass can still settle further, and a deposited film can be more porous, less pure or crystalline.", "atoms_in_a_cell": {"Ru": 50, "Zr": 50}, "in_r²SCAN_without_spin": {"density_g_cm3": 8.82, "one_cell's_rough_bulk_modulus_GPa": 170, "states_at_the_Fermi_level_per_eV_and_atom": 0.71}}, "over_the_hops": {"on_Ru_sites": {"substitution_energy_eV": {"count": 3, "mean": {"r²SCAN": 1.33, "PBEsol": 1.18, "RPBE": 1.2}, "r²SCAN's_range": [0.75, 1.68], "r²SCAN's_standard_error": 0.29, "methods'_agreement_beyond_0.05_eV": {"on_each_member's_sign": {"agree": 3, "disagree": 0}, "on_each_pair's_order": {"agree": 3, "disagree": 0}}}, "binding_to_the_vacancy_eV": {"count": 3, "mean": {"r²SCAN": -0.16, "PBEsol": -0.09, "RPBE": -0.12}, "r²SCAN's_range": [-0.24], "r²SCAN's_standard_error": 0.06, "methods'_agreement_beyond_0.05_eV": {"on_each_member's_sign": {"agree": 1, "disagree": 0, "too_close_to_tell": 2}, "on_each_pair's_order": {"agree": 1, "disagree": 0, "too_close_to_tell": 2}}}, "barrier_eV": {"count": 3, "mean": {"r²SCAN": 1.12, "PBEsol": 1.12, "RPBE": 1.07}, "r²SCAN's_range": [0.86, 1.62], "r²SCAN's_standard_error": 0.25, "methods'_agreement_beyond_0.05_eV": {"on_each_member's_sign": {"agree": 3, "disagree": 0}, "on_each_pair's_order": {"agree": 2, "disagree": 0, "too_close_to_tell": 1}}}, "activation_over_the_host's_own_atom_eV": {"count": 3, "mean": {"r²SCAN": 0.28, "RPBE": 0.25}, "r²SCAN's_range": [0.08, 0.57], "r²SCAN's_standard_error": 0.15, "methods'_agreement_beyond_0.05_eV": {"on_each_member's_sign": {"agree": 3, "disagree": 0}, "on_each_pair's_order": {"agree": 2, "disagree": 0, "too_close_to_tell": 1}}}}, "on_Zr_sites": {"substitution_energy_eV": {"count": 1, "mean": {"r²SCAN": 1.63, "PBEsol": 1.6, "RPBE": 1.53}, "methods'_agreement_beyond_0.05_eV": {"on_each_member's_sign": {"agree": 1, "disagree": 0}}}, "binding_to_the_vacancy_eV": {"count": 1, "mean": {"r²SCAN": -0.16, "PBEsol": -0.14, "RPBE": -0.14}, "methods'_agreement_beyond_0.05_eV": {"on_each_member's_sign": {"agree": 1, "disagree": 0}}}, "barrier_eV": {"count": 1, "mean": {"r²SCAN": 0.66, "PBEsol": 0.62, "RPBE": 0.62}, "methods'_agreement_beyond_0.05_eV": {"on_each_member's_sign": {"agree": 1, "disagree": 0}}}, "activation_over_the_host's_own_atom_eV": {"count": 1, "mean": {"r²SCAN": 0.48, "PBEsol": 0.45, "RPBE": 0.43}, "methods'_agreement_beyond_0.05_eV": {"on_each_member's_sign": {"agree": 1, "disagree": 0}}}}}, "hops": [{"hop": 1, "cell": 1, "between_sites_of": "Ru", "barrier_eV": {"r²SCAN": 0.88, "PBEsol": 0.88, "RPBE": 0.84}, "end_over_start_eV": {"r²SCAN": 0.73, "PBEsol": 0.81, "RPBE": 0.75}, "substitution_energy_eV": {"r²SCAN": 0.75, "PBEsol": 0.67, "RPBE": 0.69}, "binding_to_the_vacancy_eV": {"r²SCAN": -0.21, "PBEsol": -0.01, "RPBE": -0.09}, "activation_over_the_host's_own_atom_eV": {"r²SCAN": 0.57, "PBEsol": 0.33, "RPBE": 0.42}, "barrier_of_the_host's_own_atom_eV": {"r²SCAN": 0.53, "PBEsol": 0.56, "RPBE": 0.5}, "vacancy's_formation_energy_with_no_guest_eV": {"r²SCAN": 1.42, "PBEsol": 1.46, "RPBE": 1.37}, "log10_of_the_hop's_rate_per_s": {"100 °C": {"r²SCAN": 1.0, "PBEsol": 1.0, "RPBE": 1.5, "spread": 0.5}, "400 °C": {"r²SCAN": 6.6, "PBEsol": 6.6, "RPBE": 6.9, "spread": 0.3}}, "in_r²SCAN": {"with_no_vacancy": {"distance_from_the_site_Å": 0.5, "neighbours": {"Ru": {"count": 4, "shortest_Å": 2.47, "mean_Å": 2.59}, "Zr": {"count": 7, "shortest_Å": 2.93, "mean_Å": 3.14}}, "charge_e": -0.05, "volume_Å³": 19.3, "moment_μB": 0.0}, "at_the_start": {"neighbours": {"Ru": {"count": 4, "shortest_Å": 2.5, "mean_Å": 2.72}, "Zr": {"count": 8, "shortest_Å": 2.73, "mean_Å": 3.14}}, "charge_e": -0.4, "volume_Å³": 21.5, "moment_μB": 0.0}, "at_the_top": {"neighbours": {"Ru": {"count": 4, "shortest_Å": 2.82, "mean_Å": 2.91}, "Zr": {"count": 6, "shortest_Å": 2.59, "mean_Å": 2.82}}, "charge_e": -0.82, "volume_Å³": 22.9, "moment_μB": 0.0, "atoms_near": "Zr -1.94 1.60 -0.64; Zr 2.36 -0.36 -1.37; Zr 1.85 -0.48 2.01; Ru -0.37 -2.16 1.77; Ru 0.32 2.10 -1.86; Ru 0.02 2.61 1.11; Zr -1.21 0.65 2.48; Zr 0.33 -2.79 -0.81; Zr -0.54 -0.45 -2.97; Ru 2.44 2.00 -0.02"}, "moving_most_across_the_top": "the guest", "at_the_end": {"neighbours": {"Ru": {"count": 4, "shortest_Å": 2.61, "mean_Å": 2.87}, "Zr": {"count": 6, "shortest_Å": 2.58, "mean_Å": 2.85}}, "charge_e": -0.88, "volume_Å³": 22.8, "moment_μB": 0.0}, "jump_Å": 3.18, "neighbours_left_behind": 8, "other_atoms_that_moved_over_1_Å": [], "band": [[0.0, 0.0], [0.1, 0.08], [0.1, 0.14], [0.2], [0.8, 0.46], [1.5, 0.87], [2.2, 0.97], [2.8], [3.0, 0.89], [3.2, 0.87]], "moved_with_spin": false, "rise_in_the_cell's_pressure_from_start_to_top_GPa": -0.06, "estimated_change_at_a_relaxed_volume_eV": {"barrier": 0.0}}}, {"hop": 2, "cell": 1, "between_sites_of": "Ru", "barrier_eV": {"r²SCAN": 0.86, "PBEsol": 0.9, "RPBE": 0.84}, "end_over_start_eV": {"r²SCAN": 0.6, "PBEsol": 0.65, "RPBE": 0.59}, "substitution_energy_eV": {"r²SCAN": 1.68, "PBEsol": 1.48, "RPBE": 1.5}, "binding_to_the_vacancy_eV": {"r²SCAN": -0.24, "PBEsol": -0.22, "RPBE": -0.24}, "activation_over_the_host's_own_atom_eV": {"r²SCAN": 0.08, "PBEsol": 0.11, "RPBE": 0.13}, "barrier_of_the_host's_own_atom_eV": {"PBEsol": 1.01}, "vacancy's_formation_energy_with_no_guest_eV": {"r²SCAN": 0.53, "PBEsol": 0.53, "RPBE": 0.5}, "log10_of_the_hop's_rate_per_s": {"100 °C": {"r²SCAN": 1.2, "PBEsol": 0.7, "RPBE": 1.5, "spread": 0.8}, "400 °C": {"r²SCAN": 6.7, "PBEsol": 6.4, "RPBE": 6.8, "spread": 0.4}}, "in_r²SCAN": {"with_no_vacancy": {"distance_from_the_site_Å": 0.2, "neighbours": {"Ru": {"count": 3, "shortest_Å": 2.37, "mean_Å": 2.79}, "Zr": {"count": 7, "shortest_Å": 2.69, "mean_Å": 2.91}}, "charge_e": -0.66, "volume_Å³": 20.9, "moment_μB": 0.0}, "at_the_start": {"neighbours": {"Ru": {"count": 2, "shortest_Å": 3.0, "mean_Å": 3.04}, "Zr": {"count": 7, "shortest_Å": 2.61, "mean_Å": 2.82}}, "charge_e": -1.24, "volume_Å³": 24.9, "moment_μB": 0.0, "atoms_near": "Zr -0.50 -2.47 0.67; Zr 1.82 -0.64 1.99; Zr 1.94 2.00 -0.12; Zr -1.42 0.38 2.41; Zr -2.47 -0.36 -1.35; Zr 1.27 -0.58 -2.47; Ru 2.38 -1.81 -0.34; Zr -1.51 2.67 -0.16; Ru 0.68 2.18 2.07; Ru -0.08 -2.93 -2.01; Ru -3.02 -1.45 1.18"}, "at_the_top": {"neighbours": {"Ru": {"count": 2, "shortest_Å": 3.24, "mean_Å": 3.28}, "Zr": {"count": 7, "shortest_Å": 2.69, "mean_Å": 2.88}}, "charge_e": -1.2, "volume_Å³": 25.9, "moment_μB": 0.0, "atoms_near": "Zr -1.67 1.52 1.46; Zr 1.29 -2.12 -1.08; Zr 2.31 0.59 1.39; Zr -2.26 -1.64 0.11; Zr 1.87 1.20 -1.77; Zr -1.29 0.04 -2.64; Ru 0.94 2.93 1.03; Ru -3.19 0.73 -0.55; Zr -0.61 3.15 -1.26; Ru 0.77 0.77 3.39"}, "moving_most_across_the_top": "the guest", "at_the_end": {"neighbours": {"Ru": {"count": 4, "shortest_Å": 3.1, "mean_Å": 3.23}, "Zr": {"count": 7, "shortest_Å": 2.64, "mean_Å": 2.8}}, "charge_e": -1.18, "volume_Å³": 24.1, "moment_μB": 0.0}, "jump_Å": 2.78, "neighbours_left_behind": 5, "other_atoms_that_moved_over_1_Å": [], "band": [[0.0, 0.0], [0.3, 0.18], [0.8, 0.56], [1.5, 0.82], [2.0], [2.5, 0.73], [2.8, 0.55]], "moved_with_spin": false, "rise_in_the_cell's_pressure_from_start_to_top_GPa": -0.05, "estimated_change_at_a_relaxed_volume_eV": {"barrier": 0.0}}}, {"hop": 3, "cell": 2, "between_sites_of": "Zr", "barrier_eV": {"r²SCAN": 0.66, "PBEsol": 0.62, "RPBE": 0.62}, "end_over_start_eV": {"r²SCAN": -0.11, "PBEsol": -0.17, "RPBE": -0.11}, "substitution_energy_eV": {"r²SCAN": 1.63, "PBEsol": 1.6, "RPBE": 1.53}, "binding_to_the_vacancy_eV": {"r²SCAN": -0.16, "PBEsol": -0.14, "RPBE": -0.14}, "activation_over_the_host's_own_atom_eV": {"r²SCAN": 0.48, "PBEsol": 0.45, "RPBE": 0.43}, "barrier_of_the_host's_own_atom_eV": {"r²SCAN": 0.35, "PBEsol": 0.32, "RPBE": 0.33}, "vacancy's_formation_energy_with_no_guest_eV": {"r²SCAN": 3.12, "PBEsol": 3.28, "RPBE": 2.94}, "log10_of_the_hop's_rate_per_s": {"100 °C": {"r²SCAN": 3.9, "PBEsol": 4.5, "RPBE": 4.5, "spread": 0.6}, "400 °C": {"r²SCAN": 8.2, "PBEsol": 8.5, "RPBE": 8.5, "spread": 0.3}}, "in_r²SCAN": {"with_no_vacancy": {"distance_from_the_site_Å": 0.1, "neighbours": {"Ru": {"count": 7, "shortest_Å": 2.37, "mean_Å": 2.81}, "Zr": {"count": 6, "shortest_Å": 3.06, "mean_Å": 3.24}}, "charge_e": 0.4, "volume_Å³": 16.9, "moment_μB": 0.0}, "at_the_start": {"neighbours": {"Ru": {"count": 7, "shortest_Å": 2.43, "mean_Å": 2.8}, "Zr": {"count": 6, "shortest_Å": 3.08, "mean_Å": 3.32}}, "charge_e": 0.48, "volume_Å³": 17.2, "moment_μB": 0.0}, "at_the_top": {"neighbours": {"Ru": {"count": 7, "shortest_Å": 2.39, "mean_Å": 2.84}, "Zr": {"count": 5, "shortest_Å": 3.01, "mean_Å": 3.33}}, "charge_e": 0.47, "volume_Å³": 17.9, "moment_μB": 0.0}, "moving_most_across_the_top": "the guest", "at_the_end": {"neighbours": {"Ru": {"count": 8, "shortest_Å": 2.47, "mean_Å": 2.75}, "Zr": {"count": 5, "shortest_Å": 3.11, "mean_Å": 3.3}}, "charge_e": 0.54, "volume_Å³": 16.3, "moment_μB": 0.0}, "jump_Å": 2.74, "neighbours_left_behind": 8, "other_atoms_that_moved_over_1_Å": [], "band": [[0.0, 0.0], [0.1, 0.03], [0.4, 0.14], [1.3, 0.59], [2.0, 0.4], [2.6, 0.05], [2.7, -0.05]], "moved_with_spin": false, "rise_in_the_cell's_pressure_from_start_to_top_GPa": -0.13, "estimated_change_at_a_relaxed_volume_eV": {"barrier": -0.01}}}, {"hop": 4, "cell": 3, "between_sites_of": "Ru", "barrier_eV": {"r²SCAN": 1.62, "PBEsol": 1.59, "RPBE": 1.53}, "end_over_start_eV": {"r²SCAN": 0.87, "PBEsol": 0.85, "RPBE": 0.8}, "substitution_energy_eV": {"PBEsol": 1.4, "RPBE": 1.41}, "activation_over_the_host's_own_atom_eV": {"PBEsol": 0.12, "RPBE": 0.18}, "barrier_of_the_host's_own_atom_eV": {"r²SCAN": 1.46, "PBEsol": 1.49, "RPBE": 1.38}, "vacancy's_formation_energy_with_no_guest_eV": {"PBEsol": 0.85, "RPBE": 0.92}, "log10_of_the_hop's_rate_per_s": {"100 °C": {"r²SCAN": -9.0, "PBEsol": -8.6, "RPBE": -7.8, "spread": 1.2}, "400 °C": {"r²SCAN": 1.0, "PBEsol": 1.2, "RPBE": 1.7, "spread": 0.7}}, "in_r²SCAN": {"with_no_vacancy": {"distance_from_the_site_Å": 0.2, "neighbours": {"Ru": {"count": 4, "shortest_Å": 2.62, "mean_Å": 2.9}, "Zr": {"count": 8, "shortest_Å": 2.72, "mean_Å": 2.92}}, "charge_e": -0.96, "volume_Å³": 21.3, "moment_μB": 0.0}, "at_the_start": {"neighbours": {"Ru": {"count": 3, "shortest_Å": 2.72, "mean_Å": 2.93}, "Zr": {"count": 8, "shortest_Å": 2.74, "mean_Å": 2.9}}, "charge_e": -1.33, "volume_Å³": 23.9, "moment_μB": 0.0, "atoms_near": "Ru 0.32 2.58 0.78; Zr -1.94 0.00 -1.93; Ru -2.15 1.62 0.52; Zr 0.64 -2.01 1.79; Zr 0.48 2.08 -1.78; Zr 1.99 0.72 1.83; Zr 2.27 -0.92 -1.38; Zr -2.39 -1.06 1.18; Zr -0.65 -2.74 -1.27; Ru 2.84 1.63 -0.60; Zr -0.84 0.68 3.18"}, "at_the_top": {"neighbours": {"Ru": {"count": 1, "shortest_Å": 2.77, "mean_Å": 2.77}, "Zr": {"count": 7, "shortest_Å": 2.59, "mean_Å": 2.94}}, "charge_e": -1.19, "volume_Å³": 26.0, "moment_μB": 0.0, "atoms_near": "Zr -1.35 -2.15 0.49; Zr 2.58 0.12 0.41; Zr -2.58 0.75 -0.14; Ru 0.89 0.71 -2.52; Zr -0.05 2.77 0.08; Zr -1.36 -0.97 -2.60; Zr 1.77 -1.76 -2.25; Zr 1.08 1.41 2.96"}, "moving_most_across_the_top": "the guest", "at_the_end": {"neighbours": {"Ru": {"count": 3, "shortest_Å": 2.4, "mean_Å": 2.91}, "Zr": {"count": 8, "shortest_Å": 2.67, "mean_Å": 3.03}}, "charge_e": -1.0, "volume_Å³": 24.6, "moment_μB": 0.0}, "jump_Å": 2.87, "neighbours_left_behind": 6, "other_atoms_that_moved_over_1_Å": ["Zr 1.1"], "band": [[0.0, 0.0], [0.1, 0.1], [0.2, 0.36], [0.6, 0.87], [1.4, 1.52], [2.0], [2.8, 1.43], [2.9, 1.37], [2.9, 1.39], [3.0, 1.2], [2.9, 0.93]], "moved_with_spin": false, "rise_in_the_cell's_pressure_from_start_to_top_GPa": -0.02, "estimated_change_at_a_relaxed_volume_eV": {"barrier": 0.0}}, "notes_on_the_results": {"doubts": ["At the end, a host atom lies over 1 Å from its place in the hop of the host's own atom."]}}], "run_times": ["r²SCAN relaxations and elastic bands in our DFT code, for a hop into a vacancy (99 atoms): 54 s on one H100.", "searches for lower electronic states, and single points in r²SCAN, PBEsol and RPBE, in our DFT code, 14 runs (99 to 100 atoms): 42 to 123 s each on one H200.", "a search for paths on the learned potential PET-MAD-S 1.6, 4 runs (99 atoms): 321 to 576 s each on 4 vCPUs (AMD EPYC, Intel Xeon).", "r²SCAN relaxations and elastic bands in our DFT code, for a hop into a vacancy, 7 runs (99 atoms): 29 to 63 s each on one H200.", "r²SCAN relaxations in our DFT code, of a guest on the host's site, 4 runs (100 atoms): 255 to 416 s each on 8 vCPUs (AMD EPYC).", "r²SCAN relaxation of an element's crystal in our DFT code, 3 runs (1 to 2 atoms): 9 to 12 s each on 8 vCPUs (AMD EPYC).", "PBEsol relaxation of an element's crystal in our DFT code, 3 runs (1 to 2 atoms): 7 to 9 s each on 8 vCPUs (AMD EPYC).", "RPBE relaxation of an element's crystal in our DFT code, 3 runs (1 to 2 atoms): 6 to 9 s each on 8 vCPUs (AMD EPYC).", "searches for lower electronic states, and single points in r²SCAN, PBEsol and RPBE, in our DFT code (100 atoms): 48 s on one H100."]}